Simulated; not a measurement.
{"material": "VNi₂ on α-Ga₂O₃(11-20)", "family": "contacts to zinc oxide and gallium oxide", "design": {"semiconductor": "alpha-Ga2O3", "face": "(11-20)", "contact": "VNi2"}, "name": "VNi₂ on α-Ga₂O₃(11-20)", "semiconductor": "alpha-Ga2O3", "semiconductor_face": "(11-20)", "contact": "VNi2", "contact_structure": "relaxed from COD 1523674", "contact_space_group": "Immm", "spin": "none, so any magnetic order is left out", "terminating_element": null, "segregated_element": null, "method": "Periodic cells of alternating semiconductor and contact, each with two interfaces and its own orientation of the contact, which takes the strain. The learned potential PET-MAD chose each cell's endings and arrangement. Our DFT code then relaxed all but the semiconductor's middle in r²SCAN (PAW, 480 eV). A barrier joins r²SCAN's Fermi level to the bulk's HSE06 band edges through the electrostatic potential in that middle, with spin–orbit coupling in the valence edge. It and the interface energy are means of the cell's two interfaces. The interface energy is against the bulk semiconductor and the strained contact, whose strain energy is the learned potential's, at the chemical potentials given, which are in the middle of any range that is left free, and against the pure element for any added atoms. That with no reservoir has each cell at the potentials that favour it least, of those that the two crystals allow. A relaxation has settled once its forces are under 0.12 eV/Å and the next step promises under 0.03 eV, or once they are under 0.35 eV/Å and two steps have gained under 0.03 eV.", "check_against_measurements": {"summary": "This method failed its comparison with measurements on such contacts. Against published electron barriers of 28 contacts on ZnO and β-Ga₂O₃, it was 0.57 eV off (root mean square), and 0.28 eV too low on average. The difference between two contacts was 0.75 eV off, which is worse than the 0.25 eV of predicting none, as it makes barriers vary with the metal far more than measured ones do. Compounds and interface energies are unchecked. That comparison came before the search was made to favour stoichiometric faces, and a rerun of most of its cases was still worse than predicting none. The calculated gaps of ZnO and β-Ga₂O₃ are only 2.50 and 4.19 eV, against a measured 3.35 (as quoted in Allen's thesis, University of Canterbury, 2008) and 4.88 (as quoted by Mock et al., Physical Review B 96, 245205, 2017), so hole barriers are probably too low. So these values are this method's, and aren't known to be a real contact's.", "properties": {}}, "notes": ["every interface is clean and at 0 K; the search lets the outer 3 to 4 Å of each crystal mix, which for a reactive metal can take up most or all of the contact, as that may be only 11 Å thick", "the search is short and can miss the lowest arrangement, and the barriers have no image lowering or band bending", "the k-mesh is shifted to leave out the zone's centre, so states at a band's very edge aren't sampled; a negative barrier means that the Fermi level lies in the band, and its size is rough", "VASP supplied the band edges' small steps from the k-mesh to the true extrema, and the spin–orbit shift", "in choosing the cells, any more or less O than a stoichiometric face has was priced at whichever end of the semiconductor's range of chemical potentials favours it least"], "caution": "Some of these results are doubtful; see the notes after them.", "electron_barrier_eV": 0.5, "hole_barrier_eV": 4.13, "hse06_band_gap_eV": 4.62, "interface_energy_J_per_m2": 0.08, "interface_energy_with_no_reservoir_J_per_m2": 1.44, "values_are": "means over the cells", "cells_without_a_result": 0, "barrier_standard_error_eV": 0.35, "barrier_standard_error_is": "from the difference between a cell's two interfaces", "chemical_potentials_against_the_elements_eV": {"Ga": -2.59, "O": -1.72, "V": -0.34, "Ni": -0.17}, "cells": [{"contact_face": "(011)", "contact_strains_percent": [-0.7, -6.5], "area_angstrom2": 38.7, "formula": "Ga34Ni32O54V20", "electron_barrier_eV": 0.5, "hole_barrier_eV": 4.13, "interface_energy_J_per_m2": 0.08, "rough_electron_barriers_at_the_semiconductors_upper_and_lower_faces_from_the_field_in_its_middle_eV": [0.85, 0.14], "k_mesh": [6, 4, 1], "largest_force_eV_per_angstrom": 0.067, "relaxation_settled": true, "thickest_mixed_layer_angstrom": 2.4, "contact_atoms": 52, "contact_atoms_over_3.6_angstrom_from_the_semiconductors": 26, "structure_from_the_learned_potential": {"lattice_angstrom": [[5.325, 0.0, 0.0], [0.659, 7.264, 0.0], [-2.38, -0.23, 37.003]], "species": ["V", "V", "V", "V", "Ni", "Ni", "Ni", "Ni", "Ga", "Ni", "Ni", "Ni", "Ni", "V", "Ga", "V", "V", "V", "V", "O", "O", "O", "O", "O", "O", "Ga", "Ga", "Ga", "Ga", "O", "O", "O", "O", "O", "O", "Ga", "Ga", "Ga", "Ga", "O", "O", "O", "O", "O", "O", "Ga", "Ga", "Ga", "Ga", "O", "O", "O", "O", "O", "O", "Ga", "Ga", "Ga", "Ga", "O", "O", "O", "O", "O", "O", "Ga", "Ga", "Ga", "Ga", "O", "O", "O", "O", "O", "O", "Ga", "Ga", "Ga", "Ga", "O", "O", "O", "O", "O", "O", "Ga", "Ga", "Ga", "Ga", "O", "O", "O", "O", "O", "O", "Ga", "Ga", "Ga", "Ga", "O", "O", "O", "O", "O", "O", "V", "V", "V", "Ni", "Ni", "Ni", "Ni", "Ni", "Ni", "Ni", "Ni", "V", "V", "V", "V", "Ni", "Ni", "Ni", "Ni", "Ni", "Ni", "Ni", "Ni", "V", "V", "V", "V", "Ni", "Ni", "Ni", "Ni", "Ni", "Ni", "Ni", "Ni"], "cartesian_positions_angstrom": [[2.878, 1.194, -15.917], [4.372, 3.047, -15.876], [2.031, 6.654, -15.87], [0.542, 4.84, -15.811], [2.757, 4.519, -14.716], [1.254, 2.674, -14.787], [4.242, 6.274, -14.736], [5.058, 0.869, -14.72], [3.32, 2.344, -13.527], [1.093, 5.944, -13.571], [4.876, 4.174, -13.496], [2.589, 7.69, -13.651], [1.763, 3.879, -12.626], [0.452, 2.054, -12.57], [4.819, 7.366, -12.548], [3.241, 5.542, -12.134], [0.442, 5.309, -11.217], [4.043, 2.788, -11.122], [1.949, 0.869, -11.245], [0.288, 1.814, -10.521], [2.159, 6.379, -10.687], [4.049, 4.558, -10.576], [2.906, 1.812, -9.783], [1.109, 4.336, -9.489], [5.202, 6.53, -9.479], [1.688, 6.159, -8.752], [4.648, 4.73, -8.654], [1.372, 2.6, -8.79], [4.322, 0.972, -8.714], [0.927, 0.736, -8.08], [4.753, 2.871, -8.065], [3.141, 5.446, -7.795], [5.81, 5.451, -7.179], [2.123, 2.924, -7.055], [3.535, 0.694, -7.022], [4.014, 2.572, -6.251], [1.959, 4.668, -6.218], [1.633, 1.061, -6.255], [4.339, 6.223, -6.191], [3.86, 4.344, -5.515], [2.448, 6.552, -5.509], [5.488, 1.816, -5.306], [2.827, 1.817, -4.761], [1.195, 4.339, -4.512], [5.114, 6.556, -4.5], [1.357, 2.582, -3.738], [4.298, 1.05, -3.738], [4.627, 4.682, -3.738], [1.687, 6.214, -3.738], [0.873, 0.713, -2.982], [4.781, 2.919, -2.982], [3.157, 5.448, -2.76], [5.819, 5.448, -2.225], [3.536, 0.713, -2.003], [2.119, 2.919, -2.003], [4.349, 6.214, -1.246], [1.965, 4.682, -1.246], [1.635, 1.05, -1.246], [4.019, 2.582, -1.246], [3.865, 4.345, -0.489], [2.449, 6.551, -0.489], [5.49, 1.816, -0.267], [2.827, 1.816, 0.267], [1.203, 4.345, 0.489], [5.111, 6.551, 0.489], [1.357, 2.582, 1.246], [4.298, 1.05, 1.246], [4.627, 4.682, 1.246], [1.687, 6.214, 1.246], [0.873, 0.713, 2.003], [4.781, 2.919, 2.003], [3.157, 5.448, 2.225], [0.494, 5.448, 2.76], [3.536, 0.713, 2.982], [2.119, 2.919, 2.982], [4.349, 6.214, 3.738], [1.965, 4.682, 3.738], [1.635, 1.05, 3.738], [4.019, 2.582, 3.738], [3.865, 4.34, 4.498], [2.452, 6.556, 4.503], [5.49, 1.816, 4.761], [2.83, 1.815, 5.29], [1.2, 4.334, 5.5], [5.116, 6.556, 5.504], [4.643, 4.65, 6.196], [1.678, 6.242, 6.206], [4.302, 1.069, 6.251], [1.361, 2.563, 6.257], [4.772, 2.924, 7.052], [0.889, 0.712, 7.06], [3.162, 5.448, 7.154], [0.514, 5.447, 7.758], [3.58, 0.736, 8.024], [2.066, 2.901, 8.044], [4.335, 6.176, 8.62], [1.989, 4.727, 8.678], [3.987, 2.616, 8.785], [1.656, 1.031, 8.803], [3.833, 4.385, 9.45], [2.513, 6.531, 9.475], [5.469, 1.808, 9.86], [2.847, 1.821, 10.331], [4.872, 6.421, 10.519], [1.542, 4.456, 10.584], [3.24, 5.486, 11.182], [4.338, 0.82, 11.237], [1.037, 2.853, 11.285], [0.512, 5.502, 12.01], [1.307, 0.117, 12.348], [4.265, 3.73, 12.371], [2.751, 1.964, 12.457], [4.183, 7.015, 13.324], [5.009, 1.618, 13.383], [2.628, 5.238, 13.422], [1.145, 3.463, 13.515], [1.01, 6.668, 14.485], [4.846, 4.9, 14.51], [1.849, 1.216, 14.575], [3.366, 3.079, 14.605], [0.222, 2.708, 15.653], [1.713, 4.533, 15.661], [3.216, 6.334, 15.605], [4.065, 0.879, 15.584], [3.893, 4.201, 16.763], [5.38, 6.01, 16.739], [0.89, 0.551, 16.74], [2.396, 2.374, 16.757], [3.092, 0.202, 17.818], [4.584, 2.019, 17.84], [0.76, 3.845, 17.86], [2.259, 5.662, 17.847], [1.457, 1.665, 18.924], [2.95, 3.49, 18.949], [4.443, 5.302, 18.947], [5.938, 7.112, 18.929], [5.124, 3.166, 20.049], [1.293, 4.977, 20.07], [2.792, 6.779, 20.06], [3.618, 1.337, 20.059]]}, "structure_relaxed_in_r2scan": {"lattice_angstrom": [[5.325, 0.0, 0.0], [0.659, 7.264, 0.0], [-2.268, -0.177, 37.053]], "species": ["V", "V", "V", "V", "Ni", "Ni", "Ni", "Ni", "Ga", "Ni", "Ni", "Ni", "Ni", "V", "Ga", "V", "V", "V", "V", "O", "O", "O", "O", "O", "O", "Ga", "Ga", "Ga", "Ga", "O", "O", "O", "O", "O", "O", "Ga", "Ga", "Ga", "Ga", "O", "O", "O", "O", "O", "O", "Ga", "Ga", "Ga", "Ga", "O", "O", "O", "O", "O", "O", "Ga", "Ga", "Ga", "Ga", "O", "O", "O", "O", "O", "O", "Ga", "Ga", "Ga", "Ga", "O", "O", "O", "O", "O", "O", "Ga", "Ga", "Ga", "Ga", "O", "O", "O", "O", "O", "O", "Ga", "Ga", "Ga", "Ga", "O", "O", "O", "O", "O", "O", "Ga", "Ga", "Ga", "Ga", "O", "O", "O", "O", "O", "O", "V", "V", "V", "Ni", "Ni", "Ni", "Ni", "Ni", "Ni", "Ni", "Ni", "V", "V", "V", "V", "Ni", "Ni", "Ni", "Ni", "Ni", "Ni", "Ni", "Ni", "V", "V", "V", "V", "Ni", "Ni", "Ni", "Ni", "Ni", "Ni", "Ni", "Ni"], "cartesian_positions_angstrom": [[2.814, 1.12, -15.922], [4.316, 2.972, -15.919], [1.981, 6.576, -15.895], [0.48, 4.783, -15.799], [2.709, 4.435, -14.722], [1.17, 2.59, -14.765], [4.193, 6.189, -14.717], [5.023, 0.766, -14.729], [3.298, 2.263, -13.59], [1.063, 5.863, -13.552], [4.836, 4.093, -13.454], [2.53, 7.627, -13.634], [1.732, 3.76, -12.615], [0.41, 1.923, -12.522], [4.731, 7.293, -12.567], [3.206, 5.409, -12.116], [0.43, 5.306, -11.187], [3.951, 2.782, -11.192], [1.939, 0.846, -11.162], [0.266, 1.821, -10.443], [2.185, 6.348, -10.656], [4.074, 4.526, -10.508], [2.889, 1.85, -9.725], [1.119, 4.364, -9.435], [5.205, 6.541, -9.434], [1.692, 6.16, -8.739], [4.647, 4.737, -8.645], [1.368, 2.617, -8.781], [4.345, 1.012, -8.737], [0.937, 0.732, -8.042], [4.771, 2.89, -8.014], [3.146, 5.458, -7.747], [5.809, 5.45, -7.133], [2.123, 2.926, -7.016], [3.553, 0.713, -7.002], [4.023, 2.577, -6.252], [1.964, 4.672, -6.213], [1.64, 1.066, -6.262], [4.342, 6.235, -6.196], [3.856, 4.341, -5.478], [2.454, 6.563, -5.481], [5.496, 1.82, -5.274], [2.83, 1.819, -4.731], [1.202, 4.346, -4.486], [5.113, 6.555, -4.481], [1.357, 2.582, -3.738], [4.298, 1.05, -3.738], [4.627, 4.682, -3.738], [1.687, 6.214, -3.738], [0.873, 0.713, -2.982], [4.781, 2.919, -2.982], [3.157, 5.448, -2.76], [5.819, 5.448, -2.225], [3.536, 0.713, -2.003], [2.119, 2.919, -2.003], [4.349, 6.214, -1.246], [1.965, 4.682, -1.246], [1.635, 1.05, -1.246], [4.019, 2.582, -1.246], [3.865, 4.345, -0.489], [2.449, 6.551, -0.489], [5.49, 1.816, -0.267], [2.827, 1.816, 0.267], [1.203, 4.345, 0.489], [5.111, 6.551, 0.489], [1.357, 2.582, 1.246], [4.298, 1.05, 1.246], [4.627, 4.682, 1.246], [1.687, 6.214, 1.246], [0.873, 0.713, 2.003], [4.781, 2.919, 2.003], [3.157, 5.448, 2.225], [0.494, 5.448, 2.76], [3.536, 0.713, 2.982], [2.119, 2.919, 2.982], [4.349, 6.214, 3.738], [1.965, 4.682, 3.738], [1.635, 1.05, 3.738], [4.019, 2.582, 3.738], [3.865, 4.344, 4.476], [2.45, 6.552, 4.479], [5.489, 1.817, 4.726], [2.826, 1.817, 5.258], [1.19, 4.329, 5.467], [5.126, 6.562, 5.468], [4.64, 4.652, 6.201], [1.679, 6.243, 6.21], [4.299, 1.066, 6.25], [1.357, 2.567, 6.258], [4.759, 2.916, 7.019], [0.888, 0.721, 7.026], [3.16, 5.449, 7.114], [0.504, 5.45, 7.732], [3.581, 0.719, 7.984], [2.06, 2.918, 8.003], [4.322, 6.174, 8.627], [1.983, 4.728, 8.679], [3.98, 2.612, 8.785], [1.657, 1.037, 8.8], [3.826, 4.394, 9.416], [2.494, 6.523, 9.434], [5.465, 1.806, 9.85], [2.838, 1.823, 10.234], [4.818, 6.43, 10.54], [1.554, 4.457, 10.596], [3.21, 5.496, 11.187], [4.376, 0.84, 11.256], [1.121, 2.812, 11.29], [0.491, 5.51, 12.014], [1.306, 0.11, 12.313], [4.275, 3.711, 12.354], [2.774, 1.936, 12.488], [4.156, 7.006, 13.353], [5.003, 1.606, 13.412], [2.605, 5.218, 13.43], [1.139, 3.457, 13.507], [1.006, 6.678, 14.48], [4.833, 4.889, 14.495], [1.852, 1.219, 14.582], [3.354, 3.073, 14.615], [0.232, 2.702, 15.654], [1.719, 4.519, 15.651], [3.221, 6.321, 15.61], [4.073, 0.87, 15.603], [3.897, 4.195, 16.773], [5.386, 6.002, 16.745], [0.9, 0.547, 16.751], [2.396, 2.373, 16.779], [3.111, 0.185, 17.849], [4.604, 2.01, 17.855], [0.777, 3.832, 17.895], [2.27, 5.642, 17.856], [1.493, 1.642, 18.946], [2.993, 3.47, 18.968], [4.48, 5.278, 18.962], [5.978, 7.086, 18.94], [5.148, 3.151, 20.109], [1.33, 4.96, 20.11], [2.817, 6.763, 20.104], [3.651, 1.316, 20.097]]}}], "notes_on_the_results": {"notes": ["at electron barriers under 0.27 eV the Fermi level is inside r²SCAN's own conduction band, whose electrons may hold the barrier up", "in its cell the two crystals have mixed, so the interface isn't abrupt: the barrier there is that of the mixed layer found, and not of the contact's own crystal and face, and the interface energy includes the heat of that reaction, as far as this thin cell and short search let it go", "the search could add or remove atoms at the chemical potentials given, as if from a reservoir, and the interface energy includes what that gained; had the two crystals been their only source, with pure elements left over, the same cells would give 1.44 J/m², or less if those elements reacted in turn"]}, "run_times": ["structure search with the learned potential PET-MAD (140 atoms): 1,145 s on 16 vCPUs (AMD EPYC).", "r²SCAN relaxation in our DFT code (140 atoms): 312 s on 16 vCPUs (Intel Xeon).", "r²SCAN single point in our DFT code (140 atoms): 1,003 s on 16 vCPUs (AMD EPYC)."]}